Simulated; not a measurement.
{"formula": "KPaUO6", "space_group": "Imma", "property": "Bader charges", "method": {"name": "r²SCAN, with Bader's analysis of the density", "program": "our DFT code", "known_error": "In our tests on over 100 crystals, our DFT code's and VASP's mean charges of an element differed by 0.01 e in the median, and by about 0.3 e at most, in perchlorates, where our DFT code's match a calculation with all the electrons."}, "notes": ["Sites are numbered by element in the order of the structure's list, and are given only where an element's atoms differ by 0.05 e or more.", "A Bader charge is not an oxidation state: in a salt it's usually smaller, and in an alloy it also counts how the atoms share the space.", "Our own script averages the atoms' charges, and gives any maximum of the density on a bond between two like atoms of a non-metal or metalloid to those atoms.", "The values leave out spin–orbit coupling.", "The remaining notes are on the crystal's structure and ground state.", "Few compounds of Pa have been made, so a missing competing phase is likelier than usual.", "Where empty 5f levels set the gap, that in r²SCAN can be far narrower than a hybrid functional's, and we haven't tested it against measurement.", "With spin–orbit coupling a gap in r²SCAN is usually too narrow, so it needn't be nearer the real one than the gap without."], "values": {"mean_charges_e": {"K": 0.93, "Pa": 3.0, "U": 3.04, "O": -1.16}, "charges_of_unlike_sites_e": {"O1": -1.24, "O2": -1.11, "O3": -1.16}, "mean_basin_volumes_Å3": {"K": 25.0, "Pa": 15.9, "U": 14.3, "O": 18.1}}, "structure": {"cell": {"a": 7.905, "b": 7.996, "c": 11.337}, "sites": [["K", "4e", 0, 0.25, 0.5702], ["Pa", "4c", 0.25, 0.25, 0.25], ["U", "4a", 0, 0, 0], ["O", "4e", 0, 0.25, 0.323], ["O", "4e", 0, 0.25, 0.9423], ["O", "16j", 0.1872, 0.0572, 0.1205]], "relaxed_in": "r²SCAN", "starting_structure": "a calculated one from the Alexandria database"}, "ground_state": {"method": "r²SCAN", "program": "our DFT code", "energy_above_hull_meV_per_atom": 99, "magnetic_order": "none"}, "notes_on_the_results": {"notes": ["The basins leave out 8% of the cell, where the density is under 0.001 electrons per bohr³."]}, "run_times": {"this_property": ["Our DFT code, r²SCAN single point with Bader charges (18 atoms, 5×5×5 k-mesh): 74 s on 4 vCPUs (Intel Xeon)."]}}